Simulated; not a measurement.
{"formula": "Zr6NiGa2", "space_group": "P-62m", "property": "surface energy and work function", "of": {"face": "(1 1 -2 0)", "terminations": ["2 Zr, with NiGa2 at 0.99 Å beneath it as cut", "Zr, with 2 Zr at 0.39 Å beneath it as cut"]}, "method": {"name": "r²SCAN on a slab", "program": "dft", "known_error": "In our r²SCAN tests on four faces of Fe and Ni, work functions were 0.25 to 1.0 eV too low, and Fe's mean surface energy matched measurement; other magnets' are untested."}, "notes": ["Those differ slightly, which adds to the error of any difference between the runs, and can by itself fail a check.", "The slab was started in the crystal's magnetic order, and no other was tried at the face.", "The surface stress is rough: in our test on one face of a metal, it went from 0.8 to 1.9 N/m with the mesh and the thickness.", "The cut breaks 21.8 Zr–Zr (3.17 to 3.25 Å), 17.4 Zr–Ga (2.92 to 2.97 Å) and 2.2 Zr–Ni (3.17 Å) bonds per nm², for the two new faces together.", "The slab's two sides differ, so its energy and stress are their means, and any pair of numbers is in the order of the terminations.", "The slab is bare and stoichiometric. A learned potential (PET-OMat) chose its cut and starting positions, from which r²SCAN relaxed it, with its middle held. A reconstruction may have been missed, and no other thickness was tried."], "caution": "The crystal's structure or ground state is in some doubt; see the notes after the results.", "structure": {"cell": {"a": 7.816, "c": 3.393}, "sites": [["Zr", "3f", 0.4053, 0, 0], ["Zr", "3g", 0.7477, 0, 0.5], ["Ni", "1a", 0, 0, 0], ["Ga", "2d", "1/3", "2/3", 0.5]], "relaxed_in": "r²SCAN", "starting_structure": "a calculated one from the Materials Project", "slab": {"atoms": 27, "thickness_A": 11.7, "surface_cell": {"a": 3.39, "b": 13.54, "gamma": 90.0}}}, "values": {"mean_surface_energy_J_per_m2": 1.73, "work_function_eV": [3.46, 3.61], "mean_tensile_surface_stress_averaged_over_directions_N_per_m": 1.2, "outer_atoms_move_out_from_slab_middle_A": [{"Zr": -0.16}, {"Zr": -0.07}]}, "ground_state": {"method": "r²SCAN", "program": "dft", "energy_above_hull_meV_per_atom": 10, "magnetic_order": "ferromagnetic", "kind_of_order_is_decided_in_this_method": false}, "notes_on_the_results": {"notes": ["The remaining notes are on the crystal's structure and ground state.", "The magnetic order is undecided, since the lowest states are too close to rank with confidence. DFT often gives a metal weak moments that the real one lacks, so this one's may not be real."]}, "run_times": {"this_property": ["The learned potential PET-OMat, first guess at the structure, which DFT may not use (9 atoms): 7 s on 4 vCPUs (AMD EPYC).", "The learned potential PET-OMat, screening and relaxations of candidate slabs, 3 runs (at most 96 atoms): from 27 s (1 face) to 2.1 min (8 faces) on 16 vCPUs (AMD EPYC), summing to 3.3 min.", "r²SCAN relaxation in a fixed cell (27 atoms, 33 k-points, spin-polarised, cell with vacuum, 5 steps): 8 s on one H100 GPU.", "r²SCAN relaxation in a fixed cell (36 atoms, 25 k-points, spin-polarised, cell with vacuum, 5 steps): 2.6 min on 16 vCPUs (AMD EPYC).", "r²SCAN single point, 4 runs (spin-polarised): from 35 s (9 atoms, 980 k-points) to 4.0 min (27 atoms, 64 k-points, cell with vacuum) on 16 vCPUs, summing to 11 min.", "r²SCAN single point (9 atoms, 1,088 k-points, spin-polarised): 18 min on 4 vCPUs (Intel Xeon 6975P-C).", "r²SCAN relaxation in a fixed cell (18 atoms, 55 k-points, spin-polarised, cell with vacuum, 5 steps): 97 s on 16 vCPUs (Intel Xeon).", "r²SCAN single point (18 atoms, 112 k-points, spin-polarised, cell with vacuum): 2.1 min on 16 vCPUs (Intel Xeon).", "Together these used 6.7 vCPU-hours and 8 s of an H100.", "These runs were for 3 cuts of its faces together."]}}